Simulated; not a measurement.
{"formula": "ScCl3", "space_group": "R-3", "property": "relaxed structure and formation energy", "method": {"name": "r²SCAN+rVV10", "program": "dft", "known_error": "On layered crystals in our tests, it missed measured formation enthalpies by 0.08 eV per atom and volumes by 1.9% on average. Its competing phases and elements may have used one too. Put on one zero, their energies agreed within 0.13 meV per atom in nine of ten, but about one magnetic run in fifty ended in another state."}, "notes": ["A learned potential took the relaxation's first steps, and DFT finished it. No distortion of lower symmetry was looked for, except any that an order of spins or orbitals brings, so the crystal may be unstable against one.", "The hull is built from a list of measured and predicted phases of these elements, in the same method. Most of those were relaxed by a learned potential and then loosely by DFT, which in a few left the potential's cell as it was.", "In our tests the cohesive energies of 22 transition metals missed by 0.4 eV per atom on average, and a compound carries its elements' errors in proportion.", "The gap of a halide in r²SCAN+rVV10 is typically 25 to 35% too narrow, by our tests."], "caution": "Some of these results are doubtful; see the notes after them.", "values": {"formation_energy_eV_per_atom": -2.51, "energy_above_hull_meV_per_atom": 0, "cohesive_energy_eV_per_atom": 4.55, "band_gap_eV": 4.09, "gap_is_direct": false, "least_direct_gap_eV": 4.26, "density_g_per_cm3": 2.46, "volume_Å3_per_atom": 25.55, "magnetic_order": "none", "dimensions_of_bonding": 2, "is_polar": false, "nearest_neighbours_Å": {"Sc–Cl": 2.49}, "neighbours": {"Sc": "6 Cl at 2.49 Å [ScCl₆ octahedron, angles 85 to 93°]", "Cl": "2 Sc at 2.49 Å (95° apart)"}, "shortest_distances_of_other_pairs_Å": {"Sc–Sc": 3.66}, "lowest_mixture_of_other_formulas": [{"formula": "ScCl2", "space_group": "R3m", "share_of_atoms": 0.75, "formation_energy_eV_per_atom": -2.289, "structure_is_from": "Alexandria"}, {"formula": "Cl2", "space_group": "Cmce", "share_of_atoms": 0.25, "formation_energy_eV_per_atom": -0.207, "structure_is_from": "the Materials Project"}], "energy_above_that_mixture_meV_per_atom": -741}, "measured": ["Measured at 293 K: a = 6.378 Å and c = 17.790 Å (Acta Chemica Scandinavica, 1994; COD 1558410). The relaxed volume is 2.2% smaller. In the measured cell, the relaxed fractional coordinates put every atom within 0.08 Å of its measured place.", "The measured enthalpy of formation is −2.4 eV per atom, at 298 K, taken here to be of the form with space group R-3 (quoted by Stevanović et al., Physical Review B, 2012).", "A measured enthalpy of formation is usually for about 298 K, and from the elements in their standard states. It includes zero-point motion and the heat that the compound and its elements take up from 0 K, which a calculated formation energy leaves out.", "Measured: cohesive energy 4.45 eV per atom (heats of formation).", "Measured: density 2.39 g/cm³ (rhombohedral, 298 K, X-ray density).", "Measured: density 2.38 g/cm³.", "Measured: formation enthalpy -220.8 kcal/mol (298 K).", "Measured: formation enthalpy -925.1 kJ/mol (298 K).", "Measured: formation enthalpy -922 kJ/mol (298 K).", "Measured: volume 26.11 Å³/atom (293 K, diffraction)."], "structure": {"cell": {"a": 6.346, "c": 17.579}, "sites": [["Sc", "6c", 0, 0, 0.1665], ["Cl", "18f", -0.0005, 0.3555, 0.5803]], "relaxed_in": "r²SCAN+rVV10", "before_relaxation": {"source": "a measured one from the Crystallography Open Database", "space_group": "R-3", "cell": {"a": 6.378, "c": 17.79}, "sites": [["Sc", "6c", 0, 0, 0.1667], ["Cl", "18f", 0.001, 0.3457, 0.5791]]}}, "notes_on_the_results": {"notes": ["Through its 6 Cl, Sc shares edges with 3 Sc.", "The strongest bonds, judged by their lengths, form layers, and the shortest contact between those is Cl–Cl at 3.66 Å.", "The formation energy is relative to hcp Sc (ferromagnetic in r²SCAN+rVV10, unlike the real metal; the moments lower that metal by about 40 meV per Sc atom) and Cl₂ molecules.", "Another structure of this formula, one built by analogy with a form of YCl₃, in space group C2/m, lies 1 meV per atom above the crystal, which counts as a tie, and has nearly the same volume.", "No moments survive from a start with parallel spins.", "The band gap is indirect, from Γ to the zone-boundary point k = (0.5, 0, 0.5). The least direct gap lies at the zone-boundary point k = (0.5, 0, 0.5). Here k is in the reciprocal axes of the conventional cell."]}, "run_times": {"relaxation_and_ground_state": ["r²SCAN+rVV10 single point (8 atoms, 50 k-points, spin-polarised): 7 s on 4 vCPUs (AMD EPYC).", "r²SCAN+rVV10 relaxation (8 atoms, 50 k-points, 7 steps): 9 s on 4 vCPUs (AMD EPYC).", "r²SCAN+rVV10 relaxation (8 atoms, 6×6×6 k-mesh, 2 steps): 5 s on 16 vCPUs (AMD EPYC).", "r²SCAN+rVV10 single point with band energies, 3 runs (8 atoms, 4×4×4 k-mesh): from 7 s (bands at 15 k-points) to 12 s (bands at 69 k-points) on 4 vCPUs (AMD EPYC), summing to 30 s.", "Together these used 4.4 vCPU-minutes."]}}